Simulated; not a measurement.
{"formula": "WRu3", "space_group": "Pmmn", "property": "optical response and colour of a metal", "method": {"name": "r²SCAN", "program": "dft", "known_error": "In our tests on 21 metals, its reflectance near 633 nm missed the measured one by 4 percentage points in the median, but by 19 to 28 in copper, TiN and AuAl₂, and in an earlier test by 38 in VN."}, "notes": ["The spectrum is that of independent particles, without local fields or spin–orbit coupling. The free electrons' damping isn't calculated, but taken as 0.1 eV. The transitions between bands are smeared by 0.1 eV, and their lifetimes, which would smooth peaks and dips, are left out.", "A reflectance is a flat surface's at normal incidence, and the colour is that of its mirror reflection in daylight. They and ε are means over polarisations. The film is free-standing and has that mean ε, and the sunlight is AM1.5G. The sphere is far smaller than the wavelength, and a value for a range is a mean over photon energy. The dip is the lowest clear local minimum from 390 to 750 nm, and its place is only rough.", "The lowest plasmon is taken as the first energy at which ε₁ rises through zero with an ε₂ under 2, or under 5 if that zero is sharp. The strongest peak of energy loss can lie far higher. Over 8 eV ε₁ often grazes zero, so the plasmon can be many eV wide, and another zero could have counted. Its energy hasn't been tested against measurement."], "caution": "The crystal's structure or ground state is in some doubt; see the notes after the results.", "values": {"unscreened_plasma_energy_of_free_electrons_eV": 5.44, "least_unscreened_plasma_energy_over_polarisations_eV": 4.55, "polarisation_of_plasmon_and_onset": "along a", "lowest_plasmon_eV": 11.04, "interband_onset_eV": null, "reflectance_percent": {"450 nm": 63, "550 nm": 62, "633 nm": 63, "650 nm": 64}, "permittivity_at_633_nm": {"ε1": 0.21, "ε2": 36}, "dip_in_reflectance": {"wavelength_nm": 580, "reflectance_percent": 61}, "interband_ε2": {"0.5 eV": 117, "0.75 eV": 63, "1 eV": 48, "1.25 eV": 44, "1.5 eV": 46, "2 eV": 35, "3 eV": 32, "5 eV": 12}, "colour_CIELAB": {"L*": 83, "a*": 1, "b*": -1, "C*": 1}, "sunlight_absorbed_by_an_opaque_piece_percent": 33, "daylight_through_a_10_nm_film_percent": 11, "width_of_hyperbolic_range_eV": 0.0, "absorption_of_a_small_sphere_in_water_um2_per_um3": {"400 to 700 nm": 7.3, "700 to 1350 nm": 3.0}, "mean_interband_ε2_from_800_to_2500_nm": 56}, "structure": {"origin_choice": 2, "cell": {"a": 4.334, "b": 5.476, "c": 4.739}, "sites": [["W", "2a", 0.25, 0.25, 0.1626], ["Ru", "2b", 0.25, 0.75, 0.1683], ["Ru", "4e", 0.25, 0.0001, 0.6669]], "relaxed_in": "r²SCAN", "starting_structure": "a calculated one from the Alexandria database"}, "ground_state": {"method": "r²SCAN", "program": "dft", "energy_above_hull_meV_per_atom": 16, "magnetic_order": "none"}, "notes_on_the_results": {"notes": ["The free electrons' plasma energy is 5.44 eV (6.6 along a, 4.9 along b and 4.6 along c). The plasmon is given for light polarised along a, where the crystal conducts best. That polarisation's ε₁ first rises through zero at 2.14 eV, but with an ε₂ of 31 that is too damped to count as a plasmon. The lowest zero that is sharp, or has little loss, is the plasmon at 11.04 eV.", "For light polarised along a, the ε₂ of the transitions between bands is already over 1 at 0.3 eV, the lowest energy that is looked at, so no onset is given. A clear window, in which it stays under 1 just above the plasmon, is looked for only where the plasmon lies under 5 eV.", "At 633 nm, by axis, ε is −5.4 + 32i along a, 1.8 + 38i along b and 4.3 + 38i along c. Depending on the polarisation, it reflects 64% along a, 63% along b and 62% along c, a contrast of 2 points.", "The absorption of a small sphere of it in water has no strong, clear peak between 0.5 and 5 eV, but rises to 29 μm² per μm³ by 5 eV. The sphere's plasmon needs ε₁ near −3.5 and a small ε₂.", "From 0.93 eV to 2.13 eV, ε₁ is negative for one polarisation and positive for another, and that is the widest of several such stretches. But to count as hyperbolic it has to be larger in size than ε₂ in both, and no such range is 0.05 eV wide. Within that stretch it comes nearest at 1.20 eV, where ε is −17 + 38i along a, 11 + 52i along b and −7.7 + 49i along c.", "The remaining notes are on the crystal's structure and ground state.", "The crystal lies 16 meV per atom above another structure of this formula, one from the Materials Project in space group P6_3/mmc."]}, "run_times": {"this_property": ["r²SCAN single point with independent-particle optics (8 atoms, 500 k-points, 76 empty bands): 17 min on 4 vCPUs (AMD EPYC)."]}}